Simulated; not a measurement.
{"formula": "CuAsO3", "space_group": "R-3", "property": "Seebeck coefficient against doping and temperature", "of": {"carriers": "electrons"}, "method": {"name": "Boltzmann equation at a constant relaxation time, on r²SCAN's bands with spin–orbit coupling", "program": "The DFT code and BoltzTraP2 26.3.1", "known_error": "In our tests on six undoped semimetals at 300 K, it had the wrong sign in four, and missed the measured coefficients by 9 to 177 μV/K. In later tests with the DFT code on ScAs and WSi₂, whose bands overlap by over 1 eV, it had the right signs, and missed their small coefficients by up to 7 μV/K. In our tests on 18 doped crystals with gaps under 1 eV in r²SCAN, it missed 76 measured coefficients by 24 μV/K in the median, and nine in ten by under 100."}, "notes": ["BoltzTraP2 interpolated the bands from 206 k-points that symmetry leaves distinct, and misses further points near the edges by about 1 meV.", "Each mass is that of one parabolic band with as many electrons and the same conductivity or Seebeck coefficient. Those are of the electrons alone, and count the undoped crystal's own among them.", "The values without an axis are for grains of all orientations side by side.", "While one sign of carrier conducts, the coefficient depends on how the relaxation time changes with energy, and not on its length. The second set of values has scattering in proportion to the density of states, which in doped crystals missed measurements by more, nearly always falling short, and sometimes had the wrong sign. Among undoped semimetals it had the measured sign in CoSi, NbP, NbAs, TaAs and ScAs, but on r²SCAN's bands not in Fe₂VAl.", "Doping only moves the Fermi level in the static crystal's bands, which is crude at 10²¹ per cm³. Phonon drag and polarons are left out, and whether the crystal can be so doped or so heated isn't calculated.", "The remaining notes are on the crystal's structure and ground state.", "r²SCAN binds monovalent Cu in oxides too weakly against divalent Cu and the metal, by about 0.1 eV for each Cu atom in our test against measurement. So it makes Cu₂O unstable against CuO and Cu, though the real one is stable.", "r²SCAN puts Cu's and Ag's filled d levels too high, so such a compound's gap is typically 0.8 to 1.5 eV too narrow, and can close."], "caution": "Some of these results are doubtful; see the notes after them.", "values": {"net_doping_per_cm3": [1e+18, 1e+19, 1e+20, 1e+21], "seebeck_coefficient_microvolt_per_K": {"300 K": [-46, -47, -49, null], "600 K": [-60, -60, -59, null], "900 K": [-66, -66, -64, null]}, "seebeck_coefficient_with_scattering_by_density_of_states_microvolt_per_K": {"300 K": [-74, -73, -62, null], "600 K": [-63, -62, -57, null], "900 K": [-55, -55, -52, null]}, "seebeck_coefficient_by_axis_microvolt_per_K": {"a": {"300 K": [-51, -51, -51, null], "600 K": [-63, -63, -61, null], "900 K": [-67, -67, -66, null]}, "c": {"300 K": [-33, -35, -45, null], "600 K": [-54, -54, -55, null], "900 K": [-61, -61, -60, null]}}, "conductivity_over_relaxation_time_1e18_per_ohm_m_s": {"300 K": [8.9, 9.0, 10, null], "600 K": [17, 17, 18, null], "900 K": [25, 25, 26, null]}, "conductivity_over_relaxation_time_by_axis_1e18_per_ohm_m_s": {"a": {"300 K": [9.9, 10, 11, null], "600 K": [19, 19, 20, null], "900 K": [27, 27, 29, null]}, "c": {"300 K": [7.0, 7.0, 7.8, null], "600 K": [14, 14, 15, null], "900 K": [20, 20, 21, null]}}, "undoped_seebeck_coefficient_microvolt_per_K": {"300 K": -46, "600 K": -60, "900 K": -66}, "undoped_seebeck_coefficient_with_scattering_by_density_of_states_microvolt_per_K": {"300 K": -74, "600 K": -63, "900 K": -55}, "undoped_seebeck_coefficient_by_axis_microvolt_per_K": {"a": {"300 K": -51, "600 K": -63, "900 K": -68}, "c": {"300 K": -33, "600 K": -54, "900 K": -61}}, "undoped_conductivity_over_relaxation_time_1e18_per_ohm_m_s": {"300 K": 8.9, "600 K": 17, "900 K": 25}, "undoped_conductivity_over_relaxation_time_by_axis_1e18_per_ohm_m_s": {"a": {"300 K": 9.9, "600 K": 19, "900 K": 27}, "c": {"300 K": 7.0, "600 K": 14, "900 K": 20}}, "undoped_carriers_of_each_sign_per_cm3": {"300 K": 1.6e+20, "600 K": 2.9e+20, "900 K": 4.4e+20}, "fermi_level_above_the_conduction_band_bottom_eV": {"300 K": [0.11, 0.11, 0.12, null], "600 K": [0.2, 0.2, 0.21, null], "900 K": [0.29, 0.29, 0.3, null]}, "conductivity_mass_in_electron_masses": {"300 K": [0.55, 0.54, 0.53, null], "600 K": [0.5, 0.5, 0.5, null], "900 K": [0.51, 0.51, 0.51, null]}, "seebeck_mass_in_electron_masses": {"300 K": [0.74, 0.73, 0.69, null], "600 K": [0.56, 0.56, 0.55, null], "900 K": [0.5, 0.5, 0.5, null]}, "highest_power_factor_over_relaxation_time_1e10_W_per_m_K2_s": {"300 K": 2.7, "600 K": 6.5, "900 K": 11}, "doping_at_that_power_factor_per_cm3": {"300 K": 2e+20, "600 K": 2e+20, "900 K": 2e+20}, "seebeck_coefficient_at_that_power_factor_microvolt_per_K": {"300 K": -47, "600 K": -57, "900 K": -64}, "overlap_of_these_bands_eV": 0.04}, "structure": {"cell": {"a": 4.955, "c": 14.847}, "sites": [["Cu", "6c", 0, 0, 0.1187], ["As", "6c", 0, 0, 0.3359], ["O", "18f", 0.0039, 0.3807, 0.93]], "relaxed_in": "r²SCAN", "starting_structure": "a calculated one from the Open Quantum Materials Database"}, "ground_state": {"method": "r²SCAN", "program": "dft", "energy_above_hull_meV_per_atom": 141, "magnetic_order": "none"}, "notes_on_the_results": {"notes": ["The undoped crystal's own electrons and holes change the coefficient by 10 μV/K or more up to 10²⁰ per cm³ at 300 K, up to 10²⁰ at 600 K and up to 10²⁰ at 900 K, and the second set's often at heavier doping and lower temperature too. Those values hang on the overlap, and on giving electrons and holes the same relaxation time. r²SCAN can close a real gap. HSE06 gives these bands a gap of 0.80 eV.", "The bands have an overlap of 0.04 eV, against an overlap of 0.07 eV without spin–orbit coupling. A narrow gap or an overlap can change much with the method, and these results with it.", "Within 0.3 eV of their bottom, the conduction bands have minima at Γ (one valley).", "If the real crystal has a gap, even HSE06 may leave it too narrow or closed, since the structure was relaxed without one, which can move the bonds that set it.", "The undoped values hang on the overlap, and the coefficient above all on the assumption that electrons and holes have the same relaxation time.", "A null Seebeck coefficient at one doping is where the Fermi level would lie over 0.5 eV beyond the overlap, which wasn't calculated.", "The highest power factor is sought among the dopings of 10¹⁷ to 10²¹ per cm³ that give the coefficient the carriers' own sign, and leave the Fermi level within 0.5 eV of the overlap. At 300, 600 and 900 K its coefficient is under 100 μV/K in size, so the carriers' own conduction of heat would leave a poor thermoelectric.", "The remaining notes are on the crystal's structure and ground state.", "Learned potentials relaxed some other structures of this formula and put them higher, and DFT didn't calculate them, so one may still be lower."]}, "run_times": {"this_property": ["r²SCAN+SOC single point with band energies, 3 runs (10 atoms, 675 k-points): from 24 s (bands at 74 k-points) to 26 s (bands at 81 k-points) on 16 vCPUs (AMD EPYC), summing to 76 s.", "BoltzTraP2, band interpolation and Boltzmann transport (10 atoms, 11 bands, 206 irreducible k-points): 9 s on 4 vCPUs (Intel Xeon).", "BoltzTraP2, band interpolation and search for valleys (10 atoms, 11 bands, 206 irreducible k-points): 4 s on 4 vCPUs (Intel Xeon).", "Together these used 21 vCPU-minutes."]}}